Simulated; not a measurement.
{"material": "rutile TiO₂ with 1 Hf for Ti in 8 formula units, as a (001) film at 0% biaxial strain", "wanted": "its permittivity, soft modes and gap, as a capacitor's dielectric", "series": ["rutile TiO₂ with 1 M for Ti in 8 formula units, as a (001) film at 0% biaxial strain: M changes", "rutile TiO₂ with 1 Hf for Ti in 8 formula units, as a (hkl) film at 0% biaxial strain: the film's plane changes", "rutile TiO₂ with 1 Hf for Ti in 8 formula units, as a (001) film under biaxial strain: the strain changes"], "method": "Plane-wave PAW DFT in VASP 6.6.1 (a patched build, r10), at 0 K and without spin, in a neutral periodic cell, Ti₇HfO₁₆. It has a cutoff of 600 eV, mostly the GW potentials, a correction for Pulay stress, and 16 k-points, moved a quarter of a step off Γ. The learned potential PET-MAD searched for distortions from 33 shaken starts, and PBEsol relaxed its lowest minimum. Each functional relaxed the atoms and the lattice itself, and went on downhill wherever a vibration at Γ was unstable, alone or with a strain, whose stiffness was taken from the learned potential. So only distortions with this cell's period were tried. The film is a bulk cell with no surfaces, which can stretch and shear out of its plane. Its strain is counted from the stress-free cell's lattice in the same functional, with the shear that its dopants' order gives it, and is positive in tension. Force constants are by central differences: along all 69 directions in PBEsol, and along the soft and polar ones (11 in r²SCAN+rVV10 and 14 in the LDA) in the others, with PBEsol's between the rest. Optical permittivities and Born charges are by perturbation theory, which VASP doesn't have for meta-GGAs. So each permittivity that is labelled r²SCAN+rVV10 has that functional's structure and forces, but PBEsol's optical part and Born charges on that structure. For fields of 1 MV/cm, the atoms are relaxed at fixed strain under the field's forces on their zero-field Born charges, with the symmetry that the field leaves. Gaps are on a finer mesh through Γ. A hybrid's is for the r²SCAN+rVV10 structure, as PBEsol's gap there plus the hybrid's change from it on a coarse mesh. The dielectric-dependent hybrid is PBE0 with its share of exact exchange set to 1 over PBEsol's mean optical permittivity there.", "definitions": "Permittivities are relative and at fixed strain, for one domain with classical ions at 0 K, and have no part from moving walls, hopping defects or carriers. a, b and c are the conventional axes of the ideal rutile structure, as this cell deforms them. Where it shears them, values along a, b and c are along the three perpendicular directions that lie nearest to them. A mean is a third of the trace. A numerical range is for every force constant being 0.1 eV/Å² stiffer or softer, and a permittivity is given as over a value where a direction that carries a dipole is too flat to resolve. The permittivity between two fields is the change in electric displacement over the change in field, each applied to the relaxed cell. An axis's soft mode is the lowest transverse vibration that gives at least a tenth of the ions' permittivity along it, or else the one that gives most. Where several give about a tenth, a slight change in the forces can change which that is. Even with no strain, a film's plane can split equal vibrations, and so their share. A negative frequency is an imaginary one. A polar distortion is one that allows a polarisation which the ions on their ideal sites wouldn't, and may be only a dopant's off-centring. Shifts are from the nearest ideal sites, less the anions' mean shift. Their polarisation has no part from the electrons, and includes that of the atoms that move around a dopant or vacancy, which isn't ferroelectricity. Space groups hold within 0.012 Å, and coordinations are Hoppe's effective ones. A cell's framework is the bonds of the cations on Ti's sites, up to 1.3 times each one's mean length. The cell counts as its phase while it keeps most of the ideal framework's bonds, gains few others, and keeps roughly its shape, so it may be tilted, distorted, or rebuilt around a dopant.", "known_errors": ["Against measurements, where the first method is judged by marks that were set beforehand. In these checks alone, a cell with any polar distortion counts as having a 1/ε of 0, since none of the measured crystals is ferroelectric.", "1/ε of rutile, anatase, SnO₂ and GeO₂ at room temperature, in r²SCAN+rVV10, PBEsol and the LDA: 7 values are off by a mean 27%, 31% and 21%, or with signs −23%, −31% and −19% (mark 20%). That misses.", "1/ε of rutile, titanates and BaZrO₃ under 50 K, in r²SCAN+rVV10, PBEsol and the LDA: 6 values are off by a mean 32%, 49% and 31%, or with signs −27%, −49% and −2.7% (mark 20%). That misses.", "1/ε between undoped oxides or their axes, in r²SCAN+rVV10, PBEsol and the LDA: 20 changes are off by 23%, 24% and 26% of their mean size (mark 50%); the sign is right in 20, 20 and 20 of 20 (mark 80%). That passes. Scored again afterwards, with each polar cell's own permittivity: 20 changes are off by 24%, 26% and 26% of their mean size; the sign is right in 20, 19 and 20 of 20.", "1/ε with doping or alloying, in rutile, perovskites and MgO, where Al in rutile has only a sign, in r²SCAN+rVV10, PBEsol and the LDA: 7 changes are off by 132%, 122% and 136% of their mean size (mark 50%); the sign is right in 8, 5 and 7 of 10 (mark 80%). That misses. Scored again afterwards, with each polar cell's own permittivity: 7 changes are off by 62%, 72% and 63% of their mean size; the sign is right in 8, 6 and 7 of 10.", "Anatase's soft mode under strain, with no measurement on strained rutile, in r²SCAN+rVV10, PBEsol and the LDA: 3 changes are off by 113%, 121% and 62% of their mean size (mark 50%); the sign is right in 3, 3 and 3 of 3 (mark 100%). That misses.", "SrTiO₃'s permittivity between ±1 MV/cm at room temperature, from a fit that is probably extrapolated, and which of two directions in rutile a field lowers more, in r²SCAN+rVV10, PBEsol and the LDA: 1 value is off by 39%, 54% and 17%, or with signs 39%, 54% and 17% (mark 30%); the sign is right in 1, 1 and 1 of 1 (mark 100%). That misses.", "Undoped oxides' soft modes at room temperature, in r²SCAN+rVV10, PBEsol and the LDA: 11 values are off by a mean 17%, 27% and 15%, or with signs −14%, −27% and −9% (mark 15%). That misses.", "Lattice constants from rutile to RuO₂, IrO₂ and SnO₂, in r²SCAN+rVV10, PBEsol and the LDA: 6 changes are off by 10%, 17% and 16% of their mean size (mark 20%); the sign is right in 6, 6 and 6 of 6 (mark 100%). That passes.", "Undoped oxides' lattice constants at room temperature, in r²SCAN+rVV10, PBEsol and the LDA: 12 values are off by a mean 0.2%, 0.3% and 1.2%, or with signs −0.2%, −0.3% and −1.2% (mark 0.5%). That passes.", "Undoped oxides' optical permittivity, which for the first method is PBEsol's on its structure, in r²SCAN+rVV10, PBEsol and the LDA: 7 values are off by a mean 15%, 16% and 15%, or with signs 15%, 16% and 15% (mark 10%). That misses.", "Undoped oxides' gaps, mostly optical ones, in HSE06, the dielectric-dependent hybrid, r²SCAN+rVV10, PBEsol and the LDA: 18 values are off by a mean 8%, 6%, 29%, 42% and 40%, or with signs −2.6%, 3.0%, −29%, −42% and −40% (mark 10%); 11 changes are off by 38%, 20%, 38%, 48% and 43% of their mean size (mark 50%); the sign is right in 10, 11, 10, 9 and 10 of 11 (mark 80%). That passes.", "Undoped rutile TiO₂ is much too soft here. Its permittivity in r²SCAN+rVV10 is about 270 along a and 440 along c, against a measured 90 and 167 at room temperature, and 115 and 251 at 4 K (Samara and Peercy). So it probably turns polar too readily with strain or dopants. In PBEsol even the stress-free crystal distorts, by its vibration at (½, ½, ¼), which the real one doesn't.", "A ferroelectric cell's permittivity is that of one frozen domain. So a dopant or strain that makes it more polar can lower it here, and yet raise it at room temperature, by bringing the Curie point nearer. No such permittivity has a check against measurements.", "A finer k-mesh moved a soft mode's force constant by up to 0.1 eV/Å² in rutile, anatase and SrTiO₃, which is about 3% of a permittivity of 100, and 30% of one of 1,000. Equivalent axes can differ by as much. Four cases were repeated whole on finer meshes, which moved their gaps by under 1%.", "In the first 63 repeats in Quantum ESPRESSO, with other potentials, PBEsol's 1/ε differed by a median 3%. Soft crystals differed more: KTaO₃'s permittivity was about 330 here and 2,500 there, and BaO's 109 and 75.", "A doped cell is one arrangement, and not an average over them. So the arrangement, and the cell's shape, can decide the sign of a change, and of a trend with the share.", "The learned potential slightly favours polar forms. Of the first 135 cells that were searched again from another seed, two ended lower, by 1 and 4 meV per formula unit. "], "static_permittivity_normal_to_the_film": {"r²SCAN+rVV10": 246, "PBEsol": 320, "LDA": 222}, "static_permittivity_along_a_b_c": {"r²SCAN+rVV10": [176, 176, 246], "PBEsol": [206, 206, 320], "LDA": [166, 166, 222]}, "mean_static_permittivity": {"r²SCAN+rVV10": 199, "PBEsol": 244, "LDA": 185}, "principal_static_permittivities": {"r²SCAN+rVV10": [157, 181, 260], "PBEsol": [152, 243, 338], "LDA": [139, 164, 250]}, "optical_permittivity_along_a_b_c": {"PBEsol on the r²SCAN+rVV10 structure": [6.8, 6.8, 8.11], "PBEsol": [6.69, 6.69, 8.05], "LDA": [6.9, 6.9, 8.19]}, "normal to the film": {"static_permittivity's_numerical_range": {"r²SCAN+rVV10": [227, 270], "PBEsol": [285, 367], "LDA": [208, 239]}, "permittivity_between_fields_of_±1_MV_per_cm": {"r²SCAN+rVV10": 212, "PBEsol": 251, "LDA": 202}, "polarisation_gained_in_each_field_uC_per_cm2": {"r²SCAN+rVV10": [18.68, 18.68], "PBEsol": [22.1, 22.1], "LDA": [17.76, 17.76]}, "energy_stored_in_each_field_J_per_cm3": {"r²SCAN+rVV10": [8.64, 8.64], "PBEsol": [9.9, 9.9], "LDA": [8.42, 8.42]}}, "soft_mode_along_a_b_c_per_cm": {"r²SCAN+rVV10": [52, 52, 77], "PBEsol": [43, 43, 68], "LDA": [50, 50, 84]}, "its_share_of_the_ions'_permittivity": {"r²SCAN+rVV10": [0.28, 0.28, 0.55], "PBEsol": [0.2, 0.2, 0.63], "LDA": [0.33, 0.33, 0.46]}, "the_cell's_lowest_and_highest_optical_vibration_per_cm": {"PBEsol": [43, 807]}, "gap_eV": {"r²SCAN+rVV10": 2.34, "PBEsol": 1.99, "LDA": 1.94, "HSE06": 3.54, "dielectric-dependent hybrid": 3.23}, "dielectric-dependent_hybrid's_share_of_exact_exchange": 0.138, "space_group": {"r²SCAN+rVV10": "C2/m", "PBEsol": "C2/m", "LDA": "C2/m"}, "a_b_c_A": {"r²SCAN+rVV10": [4.621, 4.621, 2.987], "PBEsol": [4.631, 4.631, 2.977], "LDA": [4.587, 4.587, 2.955]}, "angles_deg": {"r²SCAN+rVV10": [90.0, 90.0, 90.5], "PBEsol": [90.0, 90.0, 90.7], "LDA": [90.0, 90.0, 90.4]}, "volume_per_formula_unit_A3": {"r²SCAN+rVV10": 31.88, "PBEsol": 31.92, "LDA": 31.09}, "mean_polar_shift_of_Ti_along_a_b_c_A": {"r²SCAN+rVV10": [0.0, 0.0, 0.0], "PBEsol": [0.0, 0.0, 0.0], "LDA": [0.0, 0.0, 0.0]}, "as_a_film": {"normal_along_a_b_c": [0.0, 0.0, 1.0], "mean_stress_in_the_plane_GPa": {"r²SCAN+rVV10": 0.0, "PBEsol": 0.0, "LDA": 0.0}, "energy_over_the_stress-free_cell_meV_per_formula_unit": {"r²SCAN+rVV10": 0.0, "PBEsol": 0.0, "LDA": 0.0}}, "what_explains_them_in_r²SCAN+rVV10": {"by_element": {"Ti": {"mean_bond_A": 1.954, "shortest_bond_A": 1.88, "coordination": 5.8, "largest_shift_A": 0.14, "mean_PBEsol_born_charge_along_a_b_c_e": [6.01, 6.01, 7.38]}, "Hf": {"mean_bond_A": 2.057, "shortest_bond_A": 2.049, "coordination": 6.0, "largest_shift_A": 0.0, "mean_PBEsol_born_charge_along_a_b_c_e": [5.88, 5.88, 7.04]}, "O": {"largest_shift_A": 0.11, "mean_PBEsol_born_charge_along_a_b_c_e": [-3.0, -3.0, -3.67]}}, "framework's_bonds": {"ideal": 48, "lost": 0, "new": 0}, "valence_edge": {"over_the_mean_potential_at_the_oxygen_cores_eV": 122.71, "elements'_shares": {"O": 0.98}}, "conduction_edge": {"over_the_mean_potential_at_the_oxygen_cores_eV": 125.05, "elements'_shares": {"Ti": 0.95}}}, "changes": {"from": "rutile TiO₂ with 1 Hf for Ti in 8 formula units, stress-free", "1000 over the mean static permittivity": {"r²SCAN+rVV10": 0.0, "PBEsol": 0.0, "LDA": 0.1, "methods_agree_on_the_sign": "too close to tell"}, "the gap, in eV": {"r²SCAN+rVV10": 0.0, "PBEsol": 0.0, "LDA": 0.0, "HSE06": 0.0, "dielectric-dependent hybrid": 0.0, "methods_agree_on_the_sign": "too close to tell"}}, "r²SCAN+rVV10_structure": {"cell_A": [[4.599, 4.599, 0.0], [4.642, -4.642, 0.0], [-4.622, 0.022, -5.973]], "fractional_positions": {"Ti": "0.3791 0.8986 0.7582; 0.8709 0.3514 0.7418; 0.2510 0.2607 0.5020; 0.6250 0.1250 0.2500; 0.9990 0.9893 0.9980; 0.7511 0.7356 0.5022; 0.4989 0.5144 0.9978", "Hf": "0.1250 0.6250 0.2500", "O": "0.3738 0.1796 0.7476; 0.3737 0.5691 0.7474; 0.0579 0.7591 0.5173; 0.4593 0.7591 0.5173; 0.1252 0.3132 0.2504; 0.1248 0.9368 0.2496; 0.1921 0.4909 0.9827; 0.8762 0.0704 0.7524; 0.8763 0.6809 0.7526; 0.5531 0.2474 0.4963; 0.9432 0.2474 0.4963; 0.6254 0.4314 0.2508; 0.3068 0.0026 0.0037; 0.6969 0.0026 0.0037; 0.6246 0.8186 0.2492; 0.7907 0.4909 0.9827"}}, "run_times": ["a search with the learned potential PET-MAD, 2 runs (24 atoms): 98 to 120 s each on 16 vCPUs (AMD EPYC).", "PBEsol relaxation in VASP, 4 runs (24 atoms): 155 to 289 s each on 16 vCPUs (AMD EPYC, Intel Xeon).", "PBEsol forces on displaced atoms in VASP, 8 runs (24 atoms): 594 to 1,309 s each on 16 vCPUs (AMD EPYC, Intel Xeon).", "r²SCAN+rVV10 relaxation in VASP, 2 runs (24 atoms): 982 to 1,044 s each on 16 vCPUs (AMD EPYC).", "PBEsol permittivity and Born charges by perturbation theory in VASP, 3 runs (24 atoms): 1,141 to 1,244 s each on 16 vCPUs (AMD EPYC).", "r²SCAN+rVV10 forces on displaced atoms in VASP, 8 runs (24 atoms): 422 to 974 s each on 16 vCPUs (AMD EPYC, Intel Xeon).", "r²SCAN+rVV10 relaxation under constant forces in VASP, 3 runs (24 atoms): 655 to 1,659 s each on 16 vCPUs (AMD EPYC).", "r²SCAN+rVV10 levels on a fine mesh in VASP (24 atoms): 536 s on 16 vCPUs (AMD EPYC).", "PBEsol relaxation under constant forces in VASP (24 atoms): 840 s on 16 vCPUs (AMD EPYC).", "PBEsol levels on a fine mesh in VASP, 3 runs (24 atoms): 166 to 383 s each on 16 vCPUs (AMD EPYC, Intel Xeon).", "LDA relaxation in VASP, 2 runs (24 atoms): 314 to 338 s each on 16 vCPUs (AMD EPYC, Intel Xeon).", "LDA forces on displaced atoms in VASP, 4 runs (24 atoms): 563 to 969 s each on 16 vCPUs (AMD EPYC).", "LDA permittivity and Born charges by perturbation theory in VASP (24 atoms): 973 s on 16 vCPUs (AMD EPYC).", "LDA relaxation under constant forces in VASP (24 atoms): 657 s on 16 vCPUs (AMD EPYC).", "LDA levels on a fine mesh in VASP (24 atoms): 455 s on 16 vCPUs (AMD EPYC).", "HSE06 single point in VASP, 2 runs (24 atoms): 597 to 901 s each on 32 vCPUs (AMD EPYC, Intel Xeon).", "dielectric-dependent hybrid single point in VASP (24 atoms): 651 s on 32 vCPUs (AMD EPYC)."]}